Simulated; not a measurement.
{"formula": "SiC", "crystal": "3C-SiC", "space_group": "F-43m", "property": "how much a point defect lowers the lattice thermal conductivity", "of": {"defect": "Hf on C's site", "site": "4c (0.25, 0.25, 0.25)", "charge": 0, "unpaired_electrons": 0, "guest's_distance_from_that_site_in_r²SCAN_Å": 1.05, "masses_amu": {"Hf": 178.5, "C": 12.0}, "1e20_per_cm3_as_percent_of_the_atoms": 0.1}, "series": ["Defects on C's site in 3C-SiC, at a charge of 0, as scatterers of heat", "Hf on C's site in 3C-SiC, at each charge, as a scatterer of heat", "Hf on C's site in different crystals, at a charge of 0, as a scatterer of heat"], "method": {"programs": "VASP 6.6.1 for the forces, phono3py 4.13 for three-phonon scattering and the Boltzmann equation, FourPhonon 1.3 for four-phonon scattering, and our own scripts for the sum over the three lowest branches, isotope scattering (by Tamura's formula), relaxations, force constants and T-matrix", "steps": ["The defect's spin and starting structure were taken from a separate search of ours in VASP, among several structures. By that search's energies in r²SCAN, set against HSE06's band edges, this is its stable charge for Fermi levels from 1.82 to 2.23 eV above the valence-band top, in a gap of 2.23 eV.", "It was relaxed in r²SCAN in supercells of 64 and 216 sites, and from r²SCAN's structure in HSE06 and in PBEsol in 64, each at that method's own lattice constants. Since one k-point can distort a defect in the small supercell, r²SCAN relaxed it there with 4 symmetric ones, and the force that one alone then leaves was taken out of the other two methods' relaxations. Its distances and stretching constants are given for the large supercell in r²SCAN, and for the small one in the other two.", "In each of those, force constants were calculated for the guest and its first neighbours, and for any far-moved or spin-bearing atoms and their neighbours, by moves of ±0.02 Å, with symmetry used for equivalent atoms. In r²SCAN's small supercell that was done for the nearest 20 atoms, out to about the second neighbours, and every method takes the outer ones' part from there. HSE06 and PBEsol take the change from the small supercell to the large one from r²SCAN. Further out, to about 8 Å, the change in the force constants comes from the defect's strain and the pure crystal's third-order constants.", "Each phonon's rate of scattering is the T-matrix's, which holds to all orders for one defect in an endless crystal (after Mingo and others, 2010). It's averaged over the defect's orientations, multiplied by the concentration, and added to the phonon's other rates. A rate that is given for a frequency is a weighted mean over the phonons within about 12% of it, each scaled to it as the fourth power (or within about 20% and as the square, for the pure crystal's). So near a sharp resonance it can be far from the rate at that very frequency. Mass and bonds interfere, so their separate parts don't add up to the whole. A resonance here is a frequency at which one scattering channel's phase shift rises through an odd multiple of π/2, where that channel scatters as strongly as it can. It may be sharp or very broad, and is counted only if the shift goes on by at least 0.1π before it falls back. The shifts are found with the crystal's spectrum smoothed over about 0.2% of its highest frequency, so a resonance that needs a sharper feature of that spectrum, such as a flat band's edge, isn't counted. In 200 tests on coarser grids of frequencies and wavevectors, 96% gave the same result within 3%. In the others the lowest resonance moved by up to 60%, or was found on only one grid.", "The pure crystal was relaxed in each method, at 0 K and with no thermal expansion. HSE06's was relaxed in r²SCAN with the hybrid's change in the forces and stress added, as found in a supercell of 64 atoms.", "Its harmonic force constants come from moving each atom by ±0.02 Å, in r²SCAN in a supercell of 216 atoms. HSE06's and PBEsol's are those, plus the method's own difference from r²SCAN in 64 atoms. Each supercell has one k-point, away from Γ, and a cutoff of 420 eV. The dipoles' long-range part has VASP's Born charges in PBEsol, and the electronic permittivity in r²SCAN from our DFT code. It's multiplied by 1.02 in HSE06 and 0.92 in PBEsol, as fitted to their distant force constants.", "Its third- and fourth-order constants were fitted to the forces in small, randomly shaken supercells, in r²SCAN and in PBEsol. HSE06 has no fit of its own. It takes r²SCAN's, with the third order multiplied by 1.02, the ratio of the two methods' cubic forces in one shaken supercell.", "The conductivity is the lattice's alone, with three-phonon, four-phonon and natural isotope scattering, and is a mean over directions unless one is named. Relaxation times were summed over a mesh of 29,791 wavevectors, except in the three lowest branches, which our own script summed over 6,000 distinct ones that crowd towards Γ. There the three- and four-phonon rates are interpolated, with the three-phonon ones near Γ calculated on meshes two and four times as fine. For longer waves than were calculated, both are taken to fall as the square of the frequency. What the full solution of the Boltzmann equation adds to the relaxation times' result was taken from a mesh of 9,261 wavevectors, and the tunnelling between branches was added."], "known_error": "This method missed our pass mark against measurements at 300 K. For 11 impurities that give few free carriers, r²SCAN's added thermal resistivity is typically off by a factor of 1.6, either way, where the mark was 1.5. The worst three are off by 2.5 to 3, and the conductivity itself typically by 22%. Of 21 pairs of their samples that differ clearly, 15 are in the right order. A twelfth impurity gave no result. The change in the force constants is cut off beyond the nearest atoms, in every method alike. Against r²SCAN's own forces for a frozen sound wave, on ten dopants, that put the bonds' part of the scattering off by about 10% in the middle of the acoustic band, and by a typical factor of 1.5 (2.7 at worst) at the lowest frequencies tested, either way. Against published calculations of 12 defects, r²SCAN's added resistivity is within 40% for nine. For three shallow dopants it's about two to four times smaller than theirs, which we haven't explained."}, "results": {"r²SCAN": {"mean_conductivity_at_300_K_W_per_m_K": {"pure": 477, "1e17 per cm³": 472, "1e18 per cm³": 439, "1e19 per cm³": 303, "1e20 per cm³": 105, "1e21 per cm³": 23.8}, "defects_per_cm3_that_lower_it_by": {"a tenth": 1.4e+18, "half": 2e+19}, "with_1e20_defects_per_cm3": {"fall_at_300_K_percent": 78, "added_thermal_resistivity_at_300_K_m_K_per_kW": 7.4, "conductivity_at_300_K_with_part_of_the_scattering_W_per_m_K": {"the change of mass alone": 149, "the change of the bonds alone": 178}, "other_conductivities_W_per_m_K": {"at 200 K": {"pure": 921, "with_defects": 126}, "at 400 K": {"pure": 317, "with_defects": 93.1}, "at 600 K": {"pure": 190, "with_defects": 75.8}, "with boundaries that limit free paths to 20 nm, at 300 K": {"pure": 37.9, "with_defects": 24.8}, "with boundaries that limit free paths to 100 nm, at 300 K": {"pure": 115, "with_defects": 45.6}, "with boundaries that limit free paths to 1000 nm, at 300 K": {"pure": 282, "with_defects": 64.0}}, "below_which_half_of_the_heat_is_carried_by_relaxation_times_at_300_K": {"frequency_THz": {"pure": 5.7}, "free_path_nm": {"pure": 470}}, "mean_scattering_rates_of_phonons_at_300_K_per_ns": {"2 THz": {"by_the_defects": 8.0, "by_their_mass_alone": 3.7, "by_their_bonds_alone": 0.52, "in_the_pure_crystal": 1.9}, "3 THz": {"by_the_defects": 980, "by_their_mass_alone": 45, "by_their_bonds_alone": 3.8, "in_the_pure_crystal": 9.2}, "4 THz": {"by_the_defects": 120, "by_their_mass_alone": 650, "by_their_bonds_alone": 34, "in_the_pure_crystal": 8.1}, "6 THz": {"by_the_defects": 110, "by_their_mass_alone": 150, "by_their_bonds_alone": 110, "in_the_pure_crystal": 25}, "8 THz": {"by_the_defects": 250, "by_their_mass_alone": 67, "by_their_bonds_alone": 190, "in_the_pure_crystal": 28}, "12 THz": {"by_the_defects": 190, "by_their_mass_alone": 78, "by_their_bonds_alone": 160, "in_the_pure_crystal": 100}}}, "lowest_resonance": {"frequency_THz": 3.0}, "the_guest's_neighbours": [{"to": "3 C", "distance_Å": 2.35, "stretching_constant_eV_per_Å2": 5.4}, {"to": "3 Si", "distance_Å": 2.35, "stretching_constant_eV_per_Å2": 16.5}, {"to": "1 Si", "distance_Å": 2.73, "stretching_constant_eV_per_Å2": 4.4}], "C's_neighbours_in_the_pure_crystal": [{"to": "4 Si", "distance_Å": 1.89, "stretching_constant_eV_per_Å2": 10.0}], "principal_stiffnesses_against_moving_that_atom_alone_eV_per_Å2": {"Hf": [13.2, 35.5, 35.5], "C in the pure crystal": [25.4, 25.4, 25.4]}}, "HSE06": {"mean_conductivity_at_300_K_W_per_m_K": {"pure": 517, "1e17 per cm³": 511, "1e18 per cm³": 472, "1e19 per cm³": 319, "1e20 per cm³": 108, "1e21 per cm³": 24.7}, "defects_per_cm3_that_lower_it_by": {"a tenth": 1.2e+18, "half": 1.8e+19}, "with_1e20_defects_per_cm3": {"fall_at_300_K_percent": 79, "added_thermal_resistivity_at_300_K_m_K_per_kW": 7.3, "conductivity_at_300_K_with_part_of_the_scattering_W_per_m_K": {"the change of mass alone": 155, "the change of the bonds alone": 191}, "other_conductivities_W_per_m_K": {"at 200 K": {"pure": 986, "with_defects": 129}, "at 400 K": {"pure": 344, "with_defects": 95.8}, "at 600 K": {"pure": 207, "with_defects": 78.6}, "with boundaries that limit free paths to 20 nm, at 300 K": {"pure": 39.1, "with_defects": 25.3}, "with boundaries that limit free paths to 100 nm, at 300 K": {"pure": 121, "with_defects": 46.4}, "with boundaries that limit free paths to 1000 nm, at 300 K": {"pure": 305, "with_defects": 64.8}}, "below_which_half_of_the_heat_is_carried_by_relaxation_times_at_300_K": {"frequency_THz": {"pure": 5.8}, "free_path_nm": {"pure": 510}}, "mean_scattering_rates_of_phonons_at_300_K_per_ns": {"2 THz": {"by_the_defects": 6.8, "by_their_mass_alone": 3.7, "by_their_bonds_alone": 0.45, "in_the_pure_crystal": 1.9}, "3 THz": {"by_the_defects": 550, "by_their_mass_alone": 44, "by_their_bonds_alone": 3.0, "in_the_pure_crystal": 8.5}, "4 THz": {"by_the_defects": 190, "by_their_mass_alone": 630, "by_their_bonds_alone": 17, "in_the_pure_crystal": 7.4}, "6 THz": {"by_the_defects": 120, "by_their_mass_alone": 150, "by_their_bonds_alone": 180, "in_the_pure_crystal": 22}, "8 THz": {"by_the_defects": 250, "by_their_mass_alone": 68, "by_their_bonds_alone": 200, "in_the_pure_crystal": 28}, "12 THz": {"by_the_defects": 190, "by_their_mass_alone": 78, "by_their_bonds_alone": 150, "in_the_pure_crystal": 91}}}, "lowest_resonance": {"frequency_THz": 3.2}, "the_guest's_neighbours": [{"to": "3 C", "distance_Å": 2.33, "stretching_constant_eV_per_Å2": 6.0}, {"to": "3 Si", "distance_Å": 2.33, "stretching_constant_eV_per_Å2": 17.3}, {"to": "1 Si", "distance_Å": 2.72, "stretching_constant_eV_per_Å2": 4.6}], "C's_neighbours_in_the_pure_crystal": [{"to": "4 Si", "distance_Å": 1.88, "stretching_constant_eV_per_Å2": 10.5}], "principal_stiffnesses_against_moving_that_atom_alone_eV_per_Å2": {"Hf": [13.6, 36.2, 36.2], "C in the pure crystal": [26.1, 26.1, 26.1]}}, "PBEsol": {"mean_conductivity_at_300_K_W_per_m_K": {"pure": 463, "1e17 per cm³": 458, "1e18 per cm³": 427, "1e19 per cm³": 293, "1e20 per cm³": 99.8, "1e21 per cm³": 22.8}, "defects_per_cm3_that_lower_it_by": {"a tenth": 1.4e+18, "half": 2e+19}, "with_1e20_defects_per_cm3": {"fall_at_300_K_percent": 78, "added_thermal_resistivity_at_300_K_m_K_per_kW": 7.9, "conductivity_at_300_K_with_part_of_the_scattering_W_per_m_K": {"the change of mass alone": 143, "the change of the bonds alone": 164}, "other_conductivities_W_per_m_K": {"at 200 K": {"pure": 892, "with_defects": 120}, "at 400 K": {"pure": 306, "with_defects": 87.8}, "at 600 K": {"pure": 182, "with_defects": 71.4}, "with boundaries that limit free paths to 20 nm, at 300 K": {"pure": 37.5, "with_defects": 24.3}, "with boundaries that limit free paths to 100 nm, at 300 K": {"pure": 113, "with_defects": 44.5}, "with boundaries that limit free paths to 1000 nm, at 300 K": {"pure": 279, "with_defects": 62.1}}, "below_which_half_of_the_heat_is_carried_by_relaxation_times_at_300_K": {"frequency_THz": {"pure": 5.5}, "free_path_nm": {"pure": 510}}, "mean_scattering_rates_of_phonons_at_300_K_per_ns": {"2 THz": {"by_the_defects": 11, "by_their_mass_alone": 4.4, "by_their_bonds_alone": 0.66, "in_the_pure_crystal": 2.6}, "3 THz": {"by_the_defects": 1100, "by_their_mass_alone": 63, "by_their_bonds_alone": 5.7, "in_the_pure_crystal": 8.7}, "4 THz": {"by_the_defects": 86, "by_their_mass_alone": 750, "by_their_bonds_alone": 110, "in_the_pure_crystal": 7.2}, "6 THz": {"by_the_defects": 160, "by_their_mass_alone": 120, "by_their_bonds_alone": 160, "in_the_pure_crystal": 25}, "8 THz": {"by_the_defects": 210, "by_their_mass_alone": 66, "by_their_bonds_alone": 170, "in_the_pure_crystal": 32}, "12 THz": {"by_the_defects": 200, "by_their_mass_alone": 94, "by_their_bonds_alone": 150, "in_the_pure_crystal": 100}}}, "lowest_resonance": {"frequency_THz": 2.9}, "the_guest's_neighbours": [{"to": "3 C", "distance_Å": 2.32, "stretching_constant_eV_per_Å2": 5.9}, {"to": "3 Si", "distance_Å": 2.36, "stretching_constant_eV_per_Å2": 15.5}, {"to": "1 Si", "distance_Å": 2.74, "stretching_constant_eV_per_Å2": 4.0}], "C's_neighbours_in_the_pure_crystal": [{"to": "4 Si", "distance_Å": 1.89, "stretching_constant_eV_per_Å2": 10.1}], "principal_stiffnesses_against_moving_that_atom_alone_eV_per_Å2": {"Hf": [12.6, 33.1, 33.1], "C in the pure crystal": [24.3, 24.3, 24.3]}}}, "agreement": "At 300 K, 1e20 of these defects per cm³ lower the mean conductivity by 78% in r²SCAN, 79% in HSE06 and 78% in PBEsol. So the methods agree closely on the added resistivity, whose largest value is 1.08 times the smallest. Beside that of the C that it replaces, the guest's mean stiffness is 11% higher in r²SCAN, 10% higher in HSE06 and 8% higher in PBEsol. In every method the changes of mass and of the bonds scatter about equally. The lowest resonance is at 3.0 THz in r²SCAN, 3.2 THz in HSE06 and 2.9 THz in PBEsol.", "structure": {"host": {"cell_in_Å": {"r²SCAN": {"a": 4.354}, "HSE06": {"a": 4.344}, "PBEsol": {"a": 4.358}}, "sites_in_r²SCAN": [["Si", "4a", 0.0, 0.0, 0.0], ["C", "4c", 0.25, 0.25, 0.25]], "starting_structure": "a measured one from the Crystallography Open Database"}, "the_guest's_place_in_r²SCAN_as_fractions_of_the_cell": [0.388, 0.11, 0.112], "nearby_atoms_in_r²SCAN_in_Å_from_the_guest_with_x_along_a_and_y_in_the_plane_of_a_and_b": [["Hf", 0.0, 0.0, 0.0], ["C", 1.6, -1.59, 0.64], ["C", -0.64, -1.59, -1.6], ["Si", -2.13, -0.69, -0.7], ["Si", 0.69, 2.14, -0.69], ["Si", 0.7, -0.69, 2.13], ["C", 1.6, 0.65, -1.6], ["Si", -1.57, 1.58, 1.57], ["Si", 0.47, -2.7, -0.47], ["Si", 2.71, -0.46, -0.47], ["Si", 0.47, -0.46, -2.71]]}, "notes": {"on all the methods": ["These values are for this defect alone, spread at random, with no clusters or precipitates. The higher concentrations may be far more than the crystal can dissolve.", "In r²SCAN the guest has moved 1.1 Å off the site of the C that it replaces, so it isn't a plain substitution, and is more like an interstitial beside a vacancy.", "Spin–orbit coupling is left out.", "In r²SCAN, the added resistivity at 1e20 per cm³ changes by 9.5% without the finest mesh of wavevectors, by relaxation times, and by 1.6% if the second neighbours' own force constants come from the strain alone.", "In the small supercell, one k-point leaves a force of up to 0.31 eV/Å in r²SCAN on the structure that was relaxed with several. So the defect feels its periodic images strongly there, and the other methods' differences from r²SCAN are less sure.", "The pure crystal's own force constants and scattering rates were calculated once beforehand, in 93 core-hours, which the runs below leave out."], "on PBEsol": ["Left free, it lost some of the symmetry of r²SCAN's structure in the small supercell, but gained under 1 meV by that. The single k-point lacks that symmetry too and is the likely cause, so it was relaxed again with the symmetry held, and that is the structure used."]}, "run_times": ["r²SCAN relaxation in VASP, 2 runs (64 to 216 atoms): 200 to 848 s each on 32 vCPUs (AMD EPYC).", "r²SCAN relaxation in VASP (64 atoms): 48 s on 16 vCPUs (AMD EPYC).", "r²SCAN force constants in VASP (64 atoms): 946 s on 16 vCPUs (AMD EPYC).", "the change in the force constants, and the supercell's stability, 4 runs: 2 s each on 4 vCPUs (AMD EPYC, Intel Xeon).", "r²SCAN force constants in VASP, 5 runs (216 atoms): 842 to 1,342 s each on 32 vCPUs (AMD EPYC, Intel Xeon).", "the T-matrix, and the Boltzmann equation in phono3py, 3 runs: 326 to 433 s each on 16 vCPUs (AMD EPYC, Intel Xeon).", "the scattering's phase shifts, for any resonances, 3 runs: 84 to 95 s each on 16 vCPUs (AMD EPYC).", "HSE06 relaxation in VASP (64 atoms): 211 s on 16 vCPUs (AMD EPYC).", "HSE06 force constants in VASP (64 atoms): 1,355 s on 16 vCPUs (AMD EPYC).", "PBEsol relaxation in VASP, 2 runs (64 atoms): 49 to 90 s each on 16 vCPUs (AMD EPYC).", "PBEsol force constants in VASP (64 atoms): 353 s on 16 vCPUs (Intel Xeon)."]}